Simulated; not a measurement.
{"formula": "AgHg2AlS4", "space_group": "I-42m", "property": "point defect", "of": {"defect": "Al vacancy"}, "method": {"name": "HSE06 supercell at one k-point, with the atoms held where r²SCAN left them after a search in PBEsol, and corrected for its size", "program": "VASP 6.6.1, with our DFT code for the band gap and the permittivities, and pydefect 0.10.1 for the correction", "known_error": "This sort of defect wasn't checked systematically, but donors' levels deeper than 0.1 eV were 0.3 eV from measured ones on average, and anion vacancies' 0.5 eV."}, "notes": ["Charges from +3 to −3 were calculated, in a supercell of 48 atoms whose images lie 10.8 Å apart. There, at one mean-value k-point, away from Γ, VASP relaxed 42 defect structures with PBEsol, and then, with r²SCAN, the best at each charge that the defect held. A relaxation stops, often at its first step in the second functional, once it is predicted to gain under 4 meV more in the first or 8 meV in the second, and that gain is counted. One that runs out of steps may have up to 50 meV left. The size correction (after Kumagai and Oba) uses a static permittivity of 12.3 to 17.8 by axis.", "Only the nearest neighbours are listed, so longer bonds may be left out.", "The remaining notes are on the crystal's structure and ground state.", "r²SCAN puts Cu's and Ag's filled d levels too high, so such a compound's gap is typically 0.6 to 1.1 eV too narrow, and can close."], "caution": "Some of these results are doubtful; see the notes after them.", "values": {"host_band_gap_eV": 1.57, "stable_charges": [3, 1, -1, -3], "further_charges_may_be_stable": true, "transition_levels": [{"charges": "+3/+1", "above_valence_band_eV": 0.87, "below_conduction_band_eV": 0.7}, {"charges": "+1/-1", "above_valence_band_eV": 1.02, "below_conduction_band_eV": 0.54}, {"charges": "-1/-3", "above_valence_band_eV": 1.49, "below_conduction_band_eV": 0.08}]}, "structure": {"cell": {"a": 5.837, "c": 11.056}, "sites": [["Ag", "2a", 0, 0, 0], ["Hg", "4d", 0, 0.5, 0.25], ["Al", "2b", 0, 0, 0.5], ["S", "8i", 0.2283, 0.2283, 0.3865]], "relaxed_in": "r²SCAN", "starting_structure": "a calculated one, made by putting other elements into a structure from the Materials Project or the Crystallography Open Database and relaxing it with the learned potential PET-OMat"}, "ground_state": {"method": "r²SCAN", "program": "our DFT code", "energy_above_hull_meV_per_atom": 22, "magnetic_order": "none"}, "notes_on_the_results": {"notes": ["VASP then ran HSE06 on seven of the defect's structures and on the perfect cell, with the atoms held. Those are the states that were stable in r²SCAN or might become so, and the hybrid hasn't tested any other charge. The valence-band top is the perfect cell's highest level, moved by r²SCAN's step from its k-point to the true top, and the gap of 1.6 eV is HSE06's by our DFT code. These values leave out spin–orbit coupling, which narrows the ground state's gap by 0.03 eV.", "As the Fermi level rises through the gap, the defect's charge goes from +3 to +1, then −1, then −3. (+3/+1) lies 0.87 eV above the valence-band top and 0.70 eV below the conduction-band bottom. It takes more than one electron at once (negative U), and there the charge +2 lies 0.22 eV higher. (+1/−1) lies 1.02 eV above the valence-band top and 0.54 eV below the conduction-band bottom. It takes more than one electron at once (negative U), and there the charge 0 lies 0.31 eV higher. (−1/−3) lies 1.49 eV above the valence-band top and 0.08 eV below the conduction-band bottom. It takes more than one electron at once (negative U), and there the charge −2 lies 0.39 eV higher.", "Counting from the valence-band top, the study from r²SCAN's energies, in the same gap, has (+3/+1) at 0.74 eV; (+1/−1) at 0.95 eV; (−1/−3) at 1.35 eV.", "At a charge of −3, its 4 nearest S (at first 2.26 Å away) move about 0.15 Å inwards. At a charge of −1, its 4 nearest S (at first 2.26 Å away) move by 0.1 to 0.5 Å inwards, and two S have formed a bond of 2.07 Å. At a charge of +1, one S atom nearby moves 2.0 Å, into the empty site, and then has 2 S at 2.06 to 2.10 Å. At a charge of +3, one S atom nearby moves 2.0 Å, into the empty site, and then has 2 S at 1.97 to 2.11 Å, while one other S atom moves 1.8 Å towards the site, and 4 atoms have between them formed 3 S–S bonds of 1.97 to 2.12 Å.", "At a charge of −1 at least one starting structure didn't settle, or rearranged the whole cell, and is left out. At a charge of −1 or above, the vacancy's holes can bond the anions around it in many ways. So further starting structures brought those anions together, or moved one towards the empty site. The most promising new structures, if any, were also relaxed in r²SCAN, and count where it finds them clearly lower. A still lower one isn't ruled out. That near the conduction-band bottom, and at so high a charge, (−1/−3) may not lie in the gap at all, given the error of the correction for the cell's size. Not every starting structure settled in the search for a distortion that traps an electron at a charge of +1, so a lower state at a charge of 0 may have been missed.", "The study in r²SCAN has these doubts, which the hybrid hasn't tested. With the Fermi level at the conduction-band bottom, Hg on Al's site and a distant vacancy of Hg together cost 0.7 eV less, so there this vacancy may turn into such a pair."]}, "run_times": {"this_property": ["Our DFT code, HSE06 single point with band energies (8 atoms, 75 k-points, bands at 2 k-points): 39 s on 16 vCPUs (AMD EPYC).", "Our DFT code, r²SCAN single point with band energies (8 atoms, 5×5×5 k-mesh, bands at 4 k-points): 10 s on 4 vCPUs (AMD EPYC).", "Our DFT code, r²SCAN DFPT Γ-point phonons, permittivity and Born charges with their ground state (8 atoms, 147 k-points, 8×8×8 k-mesh for the density and further k-points of its own for the field's response): 38 s on 16 vCPUs (AMD EPYC).", "Our DFT code, r²SCAN DFPT Γ-point phonons with their ground state (8 atoms, 432 k-points): 45 s on 16 vCPUs (AMD EPYC).", "pydefect, finite-size charge corrections, 58 runs: 2 to 3 s each on 4 vCPUs, summing to 2.2 min.", "Its runs, timed or not, include those on the perfect crystal, and the semilocal search for the defect's structures."]}}